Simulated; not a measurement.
{"formula": "CuNiS2", "space_group": "Cmc2_1", "property": "plasma frequency and Fermi velocity", "method": {"name": "r²SCAN", "program": "The DFT code and BoltzTraP2 26.3.1", "known_error": "In our tests on 28 metals, its plasma frequencies missed the measured ones by 13% in the median and were mostly too high, most of all in the magnets Fe and FeSn, at 1.7 and 2.6 times the measured."}, "notes": ["BoltzTraP2 interpolated the bands from 4726 irreducible k-points. The sums over the Fermi surface are at 300 K, without spin–orbit coupling, averaged over magnetic domains. The plasma frequency is Drude's, unscreened. All electrons are taken to have one mean free path λ, which isn't calculated. Correlations that make electrons heavier are left out.", "These are the figures of the magnetic order that is given, and can change much with that order."], "caution": "Some of these results are doubtful; see the notes after them.", "structure": {"cell": {"a": 3.335, "b": 13.653, "c": 5.743}, "sites": [["Cu", "4a", 0, 0.0724, 0], ["Ni", "4a", 0, 0.3342, 0.0535], ["S", "4a", 0, 0.0813, 0.3833], ["S", "4a", 0, 0.2055, 0.7923]], "relaxed_in": "r²SCAN", "starting_structure": "a calculated one from the Alexandria database"}, "values": {"plasma_frequency_eV": 0.45, "rms_fermi_velocity_1e5_m_per_s": 1.21, "resistivity_times_mean_free_path_1e-16_ohm_m2": 317, "lowest_plasma_frequency_eV": 0.27, "highest_plasma_frequency_eV": 0.58, "resistivity_times_mean_free_path_along_best_axis_1e-16_ohm_m2": 203, "resistivity_times_mean_free_path_along_worst_axis_1e-16_ohm_m2": 752}, "ground_state": {"method": "r²SCAN", "program": "dft", "energy_above_hull_meV_per_atom": 20, "magnetic_order": "antiferromagnetic"}, "notes_on_the_results": {"notes": ["The plasma frequency is 0.58 eV along a, 0.46 along c and 0.27 along b, with a root mean square of 0.45. On their own k-mesh, these sums have 0.088 states per eV and atom at the Fermi level.", "The resistivity times λ is 203 × 10⁻¹⁶ Ω m² along a, 311 along c and 752 along b, with a harmonic mean of 317.", "In this method it has few carriers, whose number rests on a slight overlap of the bands, so these figures are only rough.", "The remaining notes are on the crystal's structure and ground state.", "DFT often gives a metal weak moments that the real one lacks, so this one's may not be real.", "The ground state's bands, in r²SCAN, touch or overlap only slightly, and that functional can close a real gap."]}, "run_times": {"this_property": ["r²SCAN single point with band energies, 25 runs (16 atoms, 400 k-points, spin-polarised): from 86 s (bands at 90 k-points) to 2.6 min (bands at 338 k-points) on 16 vCPUs (AMD EPYC), summing to 51 min.", "BoltzTraP2, band interpolation and Boltzmann transport, 4 runs (16 atoms, 12 bands): from 3 s (90 irreducible k-points) to 18 s (1,687 irreducible k-points) on 4 vCPUs (AMD EPYC), summing to 29 s.", "BoltzTraP2, band interpolation and Boltzmann transport (16 atoms, 12 bands, 4,726 irreducible k-points): 58 s on 32 vCPUs (Intel Xeon).", "Together these used 14 vCPU-hours."]}}